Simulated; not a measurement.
{"series": "Al(CH3CH(CH2)CH3)2* → Al(CH3CH(CH2)CH3)* + CH3CH(CH2)CH3* (CH3CH(CH2)CH3 is isobutyl, C4H9), on the clean faces of conductors", "what_changes": "the face", "about": "These values are gathered from the members' own records, and the series may have further members that aren't given here. A pair of members is compared in the methods that have both. The methods disagree on it if two put it in opposite orders, each by more than any stated margin, and it's otherwise too close to tell if one is within that margin. Signs are counted likewise. A percentage is null where the mean size is within the margin. Agreement between methods doesn't show that they're right.", "quantities": [{"quantity": "the reaction's energy, in eV", "methods_and_checks": ["Plane-wave PAW DFT. rev-vdW-DF2 made the structures and vibrations, from starts that learned potentials proposed, and r²SCAN+rVV10, optB88-vdW and RPBE are single points on those structures. optB88-vdW is close kin to rev-vdW-DF2, so their agreement shows little, and RPBE has no dispersion, so it binds large fragments too weakly. A star marks what is adsorbed. Each fragment is alone in its cell on a clean face, where a film that grows is crowded and rough. Energies are electronic, with no zero-point energy unless they say so. Against 9 binding energies of H, O and small molecules on Ru, Rh and Ir, derived from measurements, the mean absolute error was 0.33 eV (29% of the mean size) in rev-vdW-DF2, 0.49 (43%) in r²SCAN+rVV10, 0.33 (29%) in optB88-vdW and 0.29 (25%) in RPBE. In rev-vdW-DF2, all of them were too strong. RPBE's error is mostly that of NH₃ and two alkanes, which it binds too weakly or not at all. In rev-vdW-DF2, 7 differences between them of over 0.2 eV (0.61 on average) were 25% off, and 100% had the right sign. So rev-vdW-DF2 missed our pass mark (0.2 eV and 25%, with differences under 50% off and 85% right in sign). Trends between faces are barely tested. No measured case had a halogen, a precursor or a large ligand, or was on Mo or a compound. In all 26 whole reactions that were checked against tabulated enthalpies (of metal halides, carbonyls and RuO₄), all four methods put the way from the gaseous precursor to the film too far uphill, by a mean 1.6 to 1.9 eV a molecule (47% to 57% of the mean size). Their spread doesn't show this error, and how it's shared among the steps is unknown."], "members": [{"member": "Al₃Sc(111)", "rev-vdW-DF2": 0.1, "r²SCAN+rVV10": 0.0, "optB88-vdW": 0.16, "RPBE": 0.14}, {"member": "Al₃Ta(110)", "rev-vdW-DF2": 0.21, "r²SCAN+rVV10": 0.28, "optB88-vdW": 0.22, "RPBE": -0.09}, {"member": "Al₃Ti(110)", "rev-vdW-DF2": -0.01, "r²SCAN+rVV10": 0.01, "optB88-vdW": 0.02, "RPBE": -0.1}, {"member": "CoAl(110)", "rev-vdW-DF2": -0.32, "r²SCAN+rVV10": -0.43, "optB88-vdW": -0.13, "RPBE": -0.63}, {"member": "D0₂₃-ZrAl₃(110)", "rev-vdW-DF2": -0.08, "r²SCAN+rVV10": -0.03, "optB88-vdW": -0.08, "RPBE": -0.32}, {"member": "IrAl(110)", "rev-vdW-DF2": -0.29, "r²SCAN+rVV10": -0.32, "optB88-vdW": -0.19, "RPBE": -0.71}, {"member": "NiAl(100)", "rev-vdW-DF2": -0.84, "r²SCAN+rVV10": -0.83, "optB88-vdW": -0.87, "RPBE": -1.08}, {"member": "NiAl(110)", "rev-vdW-DF2": 0.37, "r²SCAN+rVV10": 0.24, "optB88-vdW": 0.46, "RPBE": 0.24}, {"member": "Ni₂Al₃(10-11)", "rev-vdW-DF2": -0.65, "r²SCAN+rVV10": -0.63, "optB88-vdW": -0.69, "RPBE": -0.82}, {"member": "RhAl(110)", "rev-vdW-DF2": 0.01, "r²SCAN+rVV10": 0.01, "optB88-vdW": 0.12, "RPBE": -0.33}, {"member": "RuAl(100)", "rev-vdW-DF2": 0.31, "r²SCAN+rVV10": 0.58, "optB88-vdW": 0.34, "RPBE": 0.12}, {"member": "RuAl(110)", "rev-vdW-DF2": -0.33, "r²SCAN+rVV10": -0.42, "optB88-vdW": -0.2, "RPBE": -0.42}, {"member": "γ-TiAl(110)", "rev-vdW-DF2": -0.1, "r²SCAN+rVV10": -0.05, "optB88-vdW": -0.12, "RPBE": -0.38}, {"member": "η₂-CuAl(001)", "rev-vdW-DF2": -0.25, "r²SCAN+rVV10": -0.04, "optB88-vdW": -0.33, "RPBE": -0.55}, {"member": "θ-CuAl₂(001)", "rev-vdW-DF2": -0.12, "r²SCAN+rVV10": -0.23, "optB88-vdW": -0.02, "RPBE": -0.29}, {"member": "θ-CuAl₂(101)", "rev-vdW-DF2": -0.03, "r²SCAN+rVV10": -0.21, "optB88-vdW": 0.1, "RPBE": -0.27}], "agreement": {"margin": 0.05, "all methods but RPBE": {"on_each_member's_sign": {"agree": 8, "disagree": 1, "too_close_to_tell": 7}, "on_each_pair's_order": {"agree": 87, "disagree": 12, "too_close_to_tell": 21}}, "all methods": {"on_each_member's_sign": {"agree": 7, "disagree": 3, "too_close_to_tell": 6}, "on_each_pair's_order": {"agree": 81, "disagree": 17, "too_close_to_tell": 22}}, "r²SCAN+rVV10 against rev-vdW-DF2": {"on_each_member's_sign": {"agree": 9, "disagree": 0, "too_close_to_tell": 7}, "on_each_pair's_order": {"agree": 92, "disagree": 4, "too_close_to_tell": 24}, "mean_difference": -0.00312, "mean_absolute_difference_as_percent_of_the_mean_size": 36.1, "mean_absolute_difference_in_changes_between_members_as_percent_of_their_mean_size": 37.2}, "optB88-vdW against rev-vdW-DF2": {"on_each_member's_sign": {"agree": 12, "disagree": 0, "too_close_to_tell": 4}, "on_each_pair's_order": {"agree": 103, "disagree": 2, "too_close_to_tell": 15}, "mean_difference": 0.0506, "mean_absolute_difference_as_percent_of_the_mean_size": 28.6, "mean_absolute_difference_in_changes_between_members_as_percent_of_their_mean_size": 24.0}, "RPBE against rev-vdW-DF2": {"on_each_member's_sign": {"agree": 12, "disagree": 1, "too_close_to_tell": 3}, "on_each_pair's_order": {"agree": 100, "disagree": 2, "too_close_to_tell": 18}, "mean_difference": -0.217, "mean_absolute_difference_as_percent_of_the_mean_size": 88.3, "mean_absolute_difference_in_changes_between_members_as_percent_of_their_mean_size": 35.8}}}, {"quantity": "the barrier, as the rise from the reactants to the highest of them, the top and the products, in eV", "methods_and_checks": ["Plane-wave PAW DFT. rev-vdW-DF2 made the structures and vibrations, from starts that learned potentials proposed, and r²SCAN+rVV10, optB88-vdW and RPBE are single points on those structures. optB88-vdW is close kin to rev-vdW-DF2, so their agreement shows little, and RPBE has no dispersion, so it binds large fragments too weakly. A star marks what is adsorbed. Each fragment is alone in its cell on a clean face, where a film that grows is crowded and rough. Energies are electronic, with no zero-point energy unless they say so. Against 15 barriers of small molecules on Ru, Rh, Ir and NiAl, derived from measurements (three are those of functionals that match molecular beams, one of them RPBE), the mean absolute error was 0.41 eV (46% of the mean size) in rev-vdW-DF2, 0.50 (55%) in r²SCAN+rVV10, 0.35 (39%) in optB88-vdW and 0.16 (18%) in RPBE. On average rev-vdW-DF2 put the 7 from the gas 0.56 eV (77%) too low, the 5 splittings on the surface 0.29 eV (31%) too low and the 3 recombinations 0.28 eV (22%) too high. In rev-vdW-DF2, 29 differences between them of over 0.2 eV (0.87 on average) were 58% off, and 86% had the right sign. So rev-vdW-DF2 missed our pass mark (0.2 eV and 25%, with differences under 50% off and 85% right in sign). RPBE met it. Trends between faces are barely tested. No measured case had a halogen, a precursor or a large ligand, or was on Mo or a silicide. In all 26 whole reactions that were checked against tabulated enthalpies (of metal halides, carbonyls and RuO₄), all four methods put the way from the gaseous precursor to the film too far uphill, by a mean 1.6 to 1.9 eV a molecule (47% to 57% of the mean size). Their spread doesn't show this error, and how it's shared among the steps is unknown."], "members": [{"member": "Al₃Sc(111)", "rev-vdW-DF2": 0.84, "r²SCAN+rVV10": 0.83, "optB88-vdW": 0.83, "RPBE": 0.84}, {"member": "Al₃Ta(110)", "note": "On the lowest proposed path DFT couldn't converge this step's saddle, so the barrier is only an estimate, which may be too high or too low.", "rev-vdW-DF2": 0.22, "r²SCAN+rVV10": 0.28, "optB88-vdW": 0.22, "RPBE": 0.0}, {"member": "Al₃Ti(110)", "note": "In DFT a rough band between a minimum of the reactants and one of the products showed no saddle above both, so the top is the highest minimum on it.", "rev-vdW-DF2": 0.01, "r²SCAN+rVV10": 0.01, "optB88-vdW": 0.04, "RPBE": 0.22}, {"member": "CoAl(110)", "rev-vdW-DF2": 0.22, "r²SCAN+rVV10": 0.24, "optB88-vdW": 0.32, "RPBE": 0.02}, {"member": "D0₂₃-ZrAl₃(110)", "note": "On the lowest proposed path DFT found no saddle, and its start relaxed straight to the products.", "rev-vdW-DF2": 0.0, "r²SCAN+rVV10": 0.0, "optB88-vdW": 0.0, "RPBE": 0.0}, {"member": "IrAl(110)", "rev-vdW-DF2": 0.45, "r²SCAN+rVV10": 0.43, "optB88-vdW": 0.52, "RPBE": 0.36}, {"member": "NiAl(100)", "note": "On a rigid slab the saddle has no imaginary mode, so its lowest one is left out of the rates. ", "rev-vdW-DF2": 0.16, "r²SCAN+rVV10": 0.22, "optB88-vdW": 0.14, "RPBE": 0.1}, {"member": "NiAl(110)", "note": "On a rigid slab the saddle has no imaginary mode, so its lowest one is left out of the rates.", "rev-vdW-DF2": 0.48, "r²SCAN+rVV10": 0.39, "optB88-vdW": 0.54, "RPBE": 0.57}, {"member": "Ni₂Al₃(10-11)", "note": "On a rigid slab the saddle has no imaginary mode, so its lowest one is left out of the rates.", "rev-vdW-DF2": 0.12, "r²SCAN+rVV10": 0.15, "optB88-vdW": 0.11, "RPBE": 0.0}, {"member": "RhAl(110)", "rev-vdW-DF2": 0.39, "r²SCAN+rVV10": 0.38, "optB88-vdW": 0.46, "RPBE": 0.3}, {"member": "RuAl(100)", "rev-vdW-DF2": 0.6, "r²SCAN+rVV10": 0.89, "optB88-vdW": 0.56, "RPBE": 0.57}, {"member": "RuAl(110)", "rev-vdW-DF2": 0.16, "r²SCAN+rVV10": 0.17, "optB88-vdW": 0.14, "RPBE": 0.14}, {"member": "γ-TiAl(110)", "note": "On the lowest proposed path DFT found no saddle, and its start relaxed straight to the products.", "rev-vdW-DF2": 0.0, "r²SCAN+rVV10": 0.02, "optB88-vdW": 0.0, "RPBE": 0.0}, {"member": "η₂-CuAl(001)", "rev-vdW-DF2": 0.27, "r²SCAN+rVV10": 0.38, "optB88-vdW": 0.24, "RPBE": 0.18}, {"member": "θ-CuAl₂(001)", "rev-vdW-DF2": 0.18, "r²SCAN+rVV10": 0.08, "optB88-vdW": 0.28, "RPBE": 0.18}, {"member": "θ-CuAl₂(101)", "rev-vdW-DF2": 0.51, "r²SCAN+rVV10": 0.35, "optB88-vdW": 0.59, "RPBE": 0.58}], "agreement": {"margin": 0.05, "all methods but RPBE": {"on_each_member's_sign": {"agree": 13, "disagree": 0, "too_close_to_tell": 3}, "on_each_pair's_order": {"agree": 90, "disagree": 7, "too_close_to_tell": 23}}, "all methods": {"on_each_member's_sign": {"agree": 10, "disagree": 0, "too_close_to_tell": 6}, "on_each_pair's_order": {"agree": 71, "disagree": 17, "too_close_to_tell": 32}}, "r²SCAN+rVV10 against rev-vdW-DF2": {"on_each_member's_sign": {"agree": 13, "disagree": 0, "too_close_to_tell": 3}, "on_each_pair's_order": {"agree": 94, "disagree": 3, "too_close_to_tell": 23}, "mean_difference": 0.0131, "mean_absolute_difference_as_percent_of_the_mean_size": 21.5, "mean_absolute_difference_in_changes_between_members_as_percent_of_their_mean_size": 37.9}, "optB88-vdW against rev-vdW-DF2": {"on_each_member's_sign": {"agree": 13, "disagree": 0, "too_close_to_tell": 3}, "on_each_pair's_order": {"agree": 101, "disagree": 0, "too_close_to_tell": 19}, "mean_difference": 0.0238, "mean_absolute_difference_as_percent_of_the_mean_size": 13.9, "mean_absolute_difference_in_changes_between_members_as_percent_of_their_mean_size": 20.6}, "RPBE against rev-vdW-DF2": {"on_each_member's_sign": {"agree": 10, "disagree": 0, "too_close_to_tell": 6}, "on_each_pair's_order": {"agree": 82, "disagree": 9, "too_close_to_tell": 29}, "mean_difference": -0.0344, "mean_absolute_difference_as_percent_of_the_mean_size": 28.0, "mean_absolute_difference_in_changes_between_members_as_percent_of_their_mean_size": 44.2}}}]}